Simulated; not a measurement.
{"formula": "NiVTe2", "space_group": "Pmna", "property": "altermagnetism and spin splitting", "method": {"name": "r²SCAN+rVV10", "program": "dft", "known_error": "Its classing of a given order agreed with a second analysis for all 137 antiferromagnets in our tests, so it is as sure as the calculated order and structure."}, "notes": ["The values leave out spin–orbit coupling.", "The remaining notes are on the crystal's structure and ground state.", "r²SCAN+rVV10 can give a metal moments that are too large, or that the real one lacks, and can choose the wrong order."], "caution": "The crystal's structure or ground state is in some doubt; see the notes after the results.", "structure": {"cell": {"a": 7.852, "b": 7.274, "c": 6.132}, "sites": [["Ni", "4h", 0, 0.1204, 0.151], ["V", "4e", 0.2871, 0, 0], ["Te", "4g", 0.25, 0.3144, 0.25], ["Te", "4h", 0, 0.2117, 0.7521]], "relaxed_in": "r²SCAN+rVV10", "starting_structure": "a calculated one, made by putting other elements into a structure from the Materials Project or the Crystallography Open Database and relaxing it with the learned potential PET-OMat"}, "values": {"is_altermagnet": false, "largest_spin_moment_within_a_sphere_μB": 1.72, "best_other_order_less_best_altermagnet_meV_per_magnetic_atom": -37}, "ground_state": {"method": "r²SCAN+rVV10", "program": "dft", "energy_above_hull_meV_per_atom": 13, "magnetic_order": "antiferromagnetic"}, "notes_on_the_results": {"notes": ["In the calculated order, spins are opposed in all of the V–V pairs at 3.12 Å and in all at 3.34 Å. The real crystal's pattern can be another.", "It isn't an altermagnet, since an inversion takes one spin's atoms to the other's, which makes the two spins' bands the same at every k-point. Of the orders that were searched, the best altermagnet lies 37 meV per V higher. That compares the best order of each sort on the structure and k-points of the search's rougher runs, and so leaves out what each gains by relaxing.", "The remaining notes are on the crystal's structure and ground state.", "A non-collinear magnetic order, of which none was calculated, is likely to be lower.", "Against the structure on which the magnetic orders were first compared, the lowest one's relaxation strains the crystal by up to 1.3% and shifts atoms by up to 0.08 Å."]}}